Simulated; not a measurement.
{"formula": "La(SeO3)F", "space_group": "P2_1/m", "property": "Seebeck coefficient against doping and temperature", "of": {"carriers": "holes"}, "method": {"name": "Boltzmann equation at a constant relaxation time, on HSE06's bands with spin–orbit coupling, as our own script fitted them to its levels and r²SCAN's", "program": "The DFT code and BoltzTraP2 26.3.1", "known_error": "In our only tests with gaps over 1 eV in r²SCAN, on three oxides and TiCoSb, whose gaps reach 2.2 eV, it fell short of all 14 measured coefficients, typically by a third."}, "notes": ["BoltzTraP2 interpolated the bands from 229 k-points that symmetry leaves distinct, and misses further points near the edges by about 2 meV.", "Each mass is that of one parabolic band with as many holes and the same conductivity or Seebeck coefficient.", "The values without an axis are for grains of all orientations side by side. In so low a symmetry the axes are the conductivity's principal ones, which are found anew at each doping and temperature.", "While one sign of carrier conducts, the coefficient depends on how the relaxation time changes with energy, and not on its length. The second set of values has scattering in proportion to the density of states, which in doped crystals missed measurements by more, nearly always falling short, and sometimes had the wrong sign.", "Doping only moves the Fermi level in the static crystal's bands, which is crude at 10²¹ per cm³. Phonon drag and polarons are left out, and whether the crystal can be so doped or so heated isn't calculated.", "The remaining notes are on the crystal's structure and ground state.", "The gap in r²SCAN is typically 20 to 30% too narrow, by our tests."], "caution": "Some of these results are doubtful; see the notes after them.", "values": {"net_doping_per_cm3": [1e+18, 1e+19, 1e+20, 1e+21], "seebeck_coefficient_microvolt_per_K": {"300 K": [638, 441, 247, 89], "600 K": [726, 527, 331, 146], "900 K": [768, 570, 372, 179]}, "seebeck_coefficient_with_scattering_by_density_of_states_microvolt_per_K": {"300 K": [586, 389, 198, 53], "600 K": [677, 479, 284, 113], "900 K": [733, 535, 338, 157]}, "seebeck_coefficient_by_axis_microvolt_per_K": {"best conducting": {"300 K": [643, 445, 252, 97], "600 K": [735, 537, 340, 155], "900 K": [778, 580, 382, 188]}, "second": {"300 K": [620, 422, 227, 49], "600 K": [683, 484, 286, 93], "900 K": [718, 519, 321, 125]}, "third": {"300 K": [643, 445, 250, 86], "600 K": [719, 520, 323, 132], "900 K": [751, 552, 354, 156]}}, "conductivity_over_relaxation_time_1e18_per_ohm_m_s": {"300 K": [0.013, 0.13, 1.3, 12], "600 K": [0.012, 0.12, 1.2, 11], "900 K": [0.011, 0.11, 1.1, 10]}, "conductivity_over_relaxation_time_by_axis_1e18_per_ohm_m_s": {"best conducting": {"300 K": [0.028, 0.28, 2.8, 27], "600 K": [0.027, 0.27, 2.7, 26], "900 K": [0.026, 0.26, 2.6, 25]}, "second": {"300 K": [0.0074, 0.073, 0.71, 5.0], "600 K": [0.0053, 0.053, 0.51, 3.7], "900 K": [0.0038, 0.038, 0.37, 2.9]}, "third": {"300 K": [0.0035, 0.035, 0.35, 3.3], "600 K": [0.0032, 0.032, 0.32, 2.9], "900 K": [0.0027, 0.027, 0.27, 2.4]}}, "fermi_level_below_the_valence_band_top_eV": {"300 K": [-0.13, -0.07, 0.0, 0.11], "600 K": [-0.31, -0.19, -0.07, 0.08], "900 K": [-0.52, -0.34, -0.16, 0.05]}, "conductivity_mass_in_electron_masses": {"300 K": [2.2, 2.2, 2.2, 2.4], "600 K": [2.4, 2.4, 2.4, 2.6], "900 K": [2.6, 2.6, 2.6, 2.8]}, "seebeck_mass_in_electron_masses": {"300 K": [3.1, 3.1, 3.1, 3.1], "600 K": [3.0, 3.0, 3.0, 2.9], "900 K": [2.8, 2.8, 2.8, 2.7]}, "highest_power_factor_over_relaxation_time_1e10_W_per_m_K2_s": {"300 K": 10, "600 K": 23, "900 K": 32}, "doping_at_that_power_factor_per_cm3": {"300 K": 4e+20, "600 K": 8e+20, "900 K": 1e+21}, "seebeck_coefficient_at_that_power_factor_microvolt_per_K": {"300 K": 136, "600 K": 160, "900 K": 179}, "gap_of_these_bands_eV": 5.68}, "structure": {"cell": {"a": 4.693, "b": 7.404, "c": 6.8, "beta": 98.19}, "sites": [["La", "2e", 0.0505, 0.25, 0.146], ["Se", "2e", 0.8122, 0.25, 0.6496], ["O", "2e", 0.068, 0.25, 0.5017], ["O", "4f", 0.0816, 0.5791, 0.1847], ["F", "2e", 0.5515, 0.25, 0.1597]], "relaxed_in": "r²SCAN", "starting_structure": "a guess, made by putting other elements into another crystal's structure, and relaxing or resizing it with learned potentials"}, "ground_state": {"method": "r²SCAN", "program": "dft", "energy_above_hull_meV_per_atom": 57, "magnetic_order": "none"}, "notes_on_the_results": {"notes": ["The bands are r²SCAN's, corrected by a fit to HSE06's own levels at 53 k-points. Near the edges the fit misses a point that is left out of it by about 15 meV, on average.", "The bands have a gap of 5.68 eV, against a gap of 4.62 eV in r²SCAN with spin–orbit coupling. HSE06 places f bands only roughly, so these results would be unreliable if the narrow f bands of La lay near a band edge, which this calculation doesn't tell.", "Within 0.3 eV of their top, the valence bands have maxima at the zone-boundary point k = (0.5, 0, 0) (one valley). Here k is in the reciprocal axes of the conventional cell. Near the conduction band's bottom the fit misses one of HSE06's own levels by 42 meV. Valleys with a barrier of under 15 meV between them count as one.", "The highest power factor is sought among the dopings of 10¹⁷ to 10²¹ per cm³ that give the coefficient the carriers' own sign, and leave the Fermi level within 0.5 eV of the gap. At 900 K it is still rising at one of those limits.", "The remaining notes are on the crystal's structure and ground state.", "Another structure of this formula, one from the Materials Project in space group P2_1/c, lies 53 meV per atom below the crystal."]}, "run_times": {"this_property": ["r²SCAN+SOC single point with band energies, 5 runs (12 atoms, 45 k-points): from 13 s (bands at 9 k-points) to 37 s (bands at 98 k-points) on 16 vCPUs (Intel Xeon), summing to 2.2 min.", "Gaussian-process model of a hybrid's correction to the bands, 4 runs: 1 to 3 s each on 4 vCPUs (AMD EPYC), summing to 8 s.", "HSE06+SOC single point with band energies, 3 runs (12 atoms, 20 k-points, light settings): from 65 s (bands at 13 k-points) to 2.5 min (bands at 18 k-points) on 16 vCPUs (Intel Xeon), summing to 5.2 min.", "BoltzTraP2, band interpolation and Boltzmann transport (12 atoms, 8 bands, 229 irreducible k-points): 3 s on 4 vCPUs (AMD EPYC).", "BoltzTraP2, band interpolation and search for valleys (12 atoms, 8 bands, 229 irreducible k-points): 3 s on 4 vCPUs (AMD EPYC).", "Together these used 2.0 vCPU-hours."]}}